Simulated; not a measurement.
{"formula": "Ca6Mg2P", "space_group": "Fm-3m", "property": "electric field gradients and quadrupole couplings", "method": {"name": "r²SCAN", "program": "dft", "known_error": "In our tests on 74 crystals, none a known magnet or with a U, 83 quadrupole couplings lay typically 10% from the measured ones, but small ones can be far off, and in four salts with nearly degenerate d orbitals Fe's Mössbauer splittings were mostly 1.6 to 3 times too large."}, "notes": ["The gradients are for atoms at rest. Vzz is the tensor's principal value of largest size. A coupling is the size of eQVzz/h, for the isotope's tabulated quadrupole moment Q (Stone, IAEA, INDC(NDS)-0833, 2021).", "The gradients are those of the magnetic state, whose order, uneven filling of the orbitals or slight distortion can give a site a gradient or an asymmetry that the structure's symmetry forbids. Where it makes a site's atoms differ, the largest is given. An NQR line leaves out the hyperfine field of that order, which would split it."], "caution": "The crystal's structure or ground state is in some doubt; see the notes after the results.", "values": {"sites": {"Ca": {"Vzz_1e21_V_per_m2": -3.55, "asymmetry": 0.0, "Vzz_axis": "along ⟨100⟩ (towards a neighbouring P)", "isotope": "43Ca", "quadrupole_coupling_size_MHz": 3.5, "highest_NQR_line_MHz": 0.751}, "Mg": {"Vzz_1e21_V_per_m2": 0.0}, "P": {"Vzz_1e21_V_per_m2": 0.0}}}, "structure": {"cell": {"a": 10.866}, "sites": [["Ca", "24e", 0.253, 0, 0], ["Mg", "8c", 0.25, 0.25, 0.25], ["P", "4a", 0, 0, 0]], "relaxed_in": "r²SCAN", "starting_structure": "a calculated one from the Alexandria database"}, "ground_state": {"method": "r²SCAN", "program": "dft", "energy_above_hull_meV_per_atom": 81, "magnetic_order": "ferromagnetic", "kind_of_order_is_decided_in_this_method": false}, "notes_on_the_results": {"notes": ["Among the atoms of Ca, Vzz lies along 3 different directions.", "The remaining notes are on the crystal's structure and ground state.", "The magnetic order is undecided, since no order with opposed spins was tried. DFT often gives a metal weak moments that the real one lacks, so this one's may not be real."]}, "run_times": {"this_property": ["r²SCAN single point with electric field gradients, 2 runs (9 atoms, spin-polarised): 22 s (9×9×9 k-mesh) and 26 s (11×11×11 k-mesh) on 16 vCPUs."]}}